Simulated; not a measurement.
{"material": "amorphous Si₀.₆Zr₀.₄O₁.₇₁N₀.₁₉ on 4H-SiC", "family": "amorphous insulators on GaN and silicon carbide", "design": {"channel": "4H-SiC", "host": "Si", "guest": "Zr", "share": 0.4, "nitrogen": 0.1}, "what": "one periodic stack of amorphous Si₀.₆Zr₀.₄O₁.₇₁N₀.₁₉ and 4H-SiC(0001), with two interfaces", "formula": "Zr14C120H24N8O70Si141", "method": "Quenched from the melt with the learned potential PET-MAD, and partly relaxed in r²SCAN with the channel's inner planes held. The barriers use this stack's line-up, HSE06 edges for the channel, and dielectric-dependent PBE0 edges for the vibrating glass. The channel is two mirrored halves, whose backs are capped with hydrogen and face each other across a gap.", "check_against_measurements": {"summary": "Barriers for holes were compared with 18 photoemission values from three groups, mostly of simple oxides on GaN. A change of insulator within one group's values was 0.63 eV off, against 1.03 eV for predicting no change, but among the metal oxides alone it was hardly better than predicting no change. Barriers for electrons failed the same check (1.6 eV off, no better than no change), and oxynitrides, the interface's own dipole and the other properties are unchecked.", "properties": {"barrier for holes": {"bar": "missed, with an error in a change of 0.63 eV, where 0.5 was allowed and predicting no change gives 1.03", "least_change_taken_as_resolved": "0.65 eV"}}, "failed": {"barrier for electrons": "an error in a change of 1.63 eV, against a bar of 0.50 and 1.60 for predicting no change"}}, "known_limit": "Against 12 measured cases on GaN and SiC, ten of this method's conduction edges were within about 0.8 eV, as often high as low. MgO's was about 3 eV too low, and that of an oxide of Al and Ti 1.5 eV too high. So a change in the barrier for electrons between insulators was no better than predicting none.", "caveats": ["By our own rule, a cell is partly crystallised if its cations' strongest Bragg peak is over half a perfect crystal's. Glassy ones have 0.15 to 0.4 of it, and some lie between.", "The hybrid's gaps of these glasses can miss those of real films by about 2 eV either way. Silica's is 9.9 eV against a measured 8.9 (Afanas'ev and Stesmans, 2000), and MgO's barriers on GaN are 2.3 eV for holes and 0.1 for electrons, against a measured 1.2 and 2.8 (Supardan and colleagues, 2019)."], "against_photoemission": "This very pair wasn't compared. In the check's SiO₂ on 4H-SiC, the insulator's conduction edge over the channel's valence edge is 0.13 eV above one group's measured value, and the barrier for holes is 0.88 eV above one group's measured value. Nitrogen moves the valence edge, and this design may miss by another amount.", "quench_ps": 13.8, "partly_crystallised": false, "strongest_bragg_peak_of_the_cations": 0.24, "barriers_ev": {"electrons": 1.073, "holes": 2.421}, "r2scan_gap_at_one_k_point_ev": 1.984, "largest_force_left_ev_angstrom": 0.08, "structure_from_learned_potential": {"lattice_angstrom": [[9.228, 5.328, 0.0], [-9.228, 5.328, 0.0], [0.0, 0.0, 44.652]], "sites_fractional": [["Si", 0.0083, 0.5087, 0.6152], ["Si", 0.1704, 0.8402, 0.6126], ["Si", 0.0036, 0.0032, 0.6112], ["Si", 0.1684, 0.3349, 0.6128], ["Si", 0.3326, 0.6661, 0.6144], ["Si", 0.3397, 0.1776, 0.6159], ["Si", 0.5085, 0.5121, 0.6157], ["Si", 0.6737, 0.8382, 0.6129], ["Si", 0.5066, 0.0044, 0.6146], ["Si", 0.6793, 0.341, 0.6152], ["Si", 0.8395, 0.6727, 0.6113], ["Si", 0.8409, 0.1694, 0.6127], ["C", 0.171, 0.6727, 0.5998], ["C", 0.3397, 0.0082, 0.6014], ["C", 0.1721, 0.1701, 0.5994], ["C", 0.338, 0.5023, 0.6004], ["C", 0.5015, 0.8344, 0.6004], ["C", 0.5091, 0.342, 0.6024], ["C", 0.6715, 0.6708, 0.599], ["C", 0.8379, 0.0038, 0.5982], ["C", 0.6726, 0.1714, 0.6002], ["C", 0.8406, 0.5053, 0.5998], ["C", 0.0048, 0.8378, 0.5974], ["C", 0.0037, 0.3395, 0.5995], ["Si", 0.1671, 0.6673, 0.5574], ["Si", 0.3345, 0.0018, 0.558], ["Si", 0.1679, 0.1672, 0.5572], ["Si", 0.3346, 0.5006, 0.5577], ["Si", 0.4996, 0.8332, 0.5578], ["Si", 0.5017, 0.3351, 0.5585], ["Si", 0.6668, 0.6669, 0.5571], ["Si", 0.8338, 0.0005, 0.5566], ["Si", 0.6676, 0.1676, 0.5577], ["Si", 0.8346, 0.5004, 0.5574], ["Si", 0.0007, 0.8339, 0.5562], ["Si", 0.0003, 0.3346, 0.5574], ["C", 0.1667, 0.5, 0.5434], ["C", 0.3333, 0.8333, 0.5434], ["C", 0.1667, 1.0, 0.5434], ["C", 0.3333, 0.3333, 0.5434], ["C", 0.5, 0.6667, 0.5434], ["C", 0.5, 0.1667, 0.5434], ["C", 0.6667, 0.5, 0.5434], ["C", 0.8333, 0.8333, 0.5434], ["C", 0.6667, 1.0, 0.5434], ["C", 0.8333, 0.3333, 0.5434], ["C", 0.0, 0.6667, 0.5434], ["C", 0.0, 0.1667, 0.5434], ["Si", 0.1667, 0.5, 0.501], ["Si", 0.3333, 0.8333, 0.501], ["Si", 0.1667, 1.0, 0.501], ["Si", 0.3333, 0.3333, 0.501], ["Si", 0.5, 0.6667, 0.501], ["Si", 0.5, 0.1667, 0.501], ["Si", 0.6667, 0.5, 0.501], ["Si", 0.8333, 0.8333, 0.501], ["Si", 0.6667, 1.0, 0.501], ["Si", 0.8333, 0.3333, 0.501], ["Si", 0.0, 0.6667, 0.501], ["Si", 0.0, 0.1667, 0.501], ["C", 0.1667, 0.6667, 0.4868], ["C", 0.3333, 0.0, 0.4868], ["C", 0.1667, 0.1667, 0.4868], ["C", 0.3333, 0.5, 0.4868], ["C", 0.5, 0.8333, 0.4868], ["C", 0.5, 0.3333, 0.4868], ["C", 0.6667, 0.6667, 0.4868], ["C", 0.8333, 0.0, 0.4868], ["C", 0.6667, 0.1667, 0.4868], ["C", 0.8333, 0.5, 0.4868], ["C", 0.0, 0.8333, 0.4868], ["C", 0.0, 0.3333, 0.4868], ["Si", 0.1667, 0.6667, 0.4446], ["Si", 0.3333, 0.0, 0.4446], ["Si", 0.1667, 0.1667, 0.4446], ["Si", 0.3333, 0.5, 0.4446], ["Si", 0.5, 0.8333, 0.4446], ["Si", 0.5, 0.3333, 0.4446], ["Si", 0.6667, 0.6667, 0.4446], ["Si", 0.8333, 0.0, 0.4446], ["Si", 0.6667, 0.1667, 0.4446], ["Si", 0.8333, 0.5, 0.4446], ["Si", 0.0, 0.8333, 0.4446], ["Si", 0.0, 0.3333, 0.4446], ["C", 1.0, 0.5, 0.4306], ["C", 0.1667, 0.8333, 0.4306], ["C", 0.0, 0.0, 0.4306], ["C", 0.1667, 0.3333, 0.4306], ["C", 0.3333, 0.6667, 0.4306], ["C", 0.3333, 0.1667, 0.4306], ["C", 0.5, 0.5, 0.4306], ["C", 0.6667, 0.8333, 0.4306], ["C", 0.5, 1.0, 0.4306], ["C", 0.6667, 0.3333, 0.4306], ["C", 0.8333, 0.6667, 0.4306], ["C", 0.8333, 0.1667, 0.4306], ["Si", 1.0, 0.5, 0.3882], ["Si", 0.1667, 0.8333, 0.3882], ["Si", 0.0, 0.0, 0.3882], ["Si", 0.1667, 0.3333, 0.3882], ["Si", 0.3333, 0.6667, 0.3882], ["Si", 0.3333, 0.1667, 0.3882], ["Si", 0.5, 0.5, 0.3882], ["Si", 0.6667, 0.8333, 0.3882], ["Si", 0.5, 1.0, 0.3882], ["Si", 0.6667, 0.3333, 0.3882], ["Si", 0.8333, 0.6667, 0.3882], ["Si", 0.8333, 0.1667, 0.3882], ["C", 0.1667, 0.6667, 0.374], ["C", 0.3333, 0.0, 0.374], ["C", 0.1667, 0.1667, 0.374], ["C", 0.3333, 0.5, 0.374], ["C", 0.5, 0.8333, 0.374], ["C", 0.5, 0.3333, 0.374], ["C", 0.6667, 0.6667, 0.374], ["C", 0.8333, 0.0, 0.374], ["C", 0.6667, 0.1667, 0.374], ["C", 0.8333, 0.5, 0.374], ["C", 0.0, 0.8333, 0.374], ["C", 0.0, 0.3333, 0.374], ["H", 0.1667, 0.6667, 0.3501], ["H", 0.3333, 0.0, 0.3501], ["H", 0.1667, 0.1667, 0.3501], ["H", 0.3333, 0.5, 0.3501], ["H", 0.5, 0.8333, 0.3501], ["H", 0.5, 0.3333, 0.3501], ["H", 0.6667, 0.6667, 0.3501], ["H", 0.8333, 0.0, 0.3501], ["H", 0.6667, 0.1667, 0.3501], ["H", 0.8333, 0.5, 0.3501], ["H", 0.0, 0.8333, 0.3501], ["H", 0.0, 0.3333, 0.3501], ["Si", 0.9987, 0.5058, 0.0001], ["Si", 0.1659, 0.8317, 0.9991], ["Si", 0.001, 0.0021, 0.0001], ["Si", 0.1577, 0.339, 0.9941], ["Si", 0.3389, 0.6702, 0.9988], ["Si", 0.332, 0.1692, 0.9994], ["Si", 0.4966, 0.499, 0.9996], ["Si", 0.6681, 0.8364, 0.0013], ["Si", 0.4979, 0.0009, 0.9995], ["Si", 0.6653, 0.3365, 0.0003], ["Si", 0.8295, 0.6681, 0.0014], ["Si", 0.8303, 0.1675, 0.0015], ["C", 0.1697, 0.6685, 0.0136], ["C", 0.3302, 0.0004, 0.0131], ["C", 0.1652, 0.1735, 0.0118], ["C", 0.3279, 0.4986, 0.012], ["C", 0.5004, 0.8357, 0.0145], ["C", 0.4981, 0.3341, 0.0147], ["C", 0.6629, 0.6671, 0.0145], ["C", 0.8347, 0.0019, 0.0147], ["C", 0.6637, 0.1677, 0.0141], ["C", 0.8323, 0.5026, 0.0146], ["C", 0.0004, 0.8346, 0.0139], ["C", 0.9976, 0.337, 0.0132], ["Si", 0.1677, 0.6671, 0.056], ["Si", 0.3326, 0.9999, 0.0559], ["Si", 0.1667, 0.1692, 0.0552], ["Si", 0.3313, 0.4988, 0.0552], ["Si", 0.4996, 0.8334, 0.0564], ["Si", 0.4995, 0.3334, 0.0564], ["Si", 0.6655, 0.6663, 0.0566], ["Si", 0.8338, 0.0002, 0.0567], ["Si", 0.6658, 0.1667, 0.0563], ["Si", 0.8331, 0.5002, 0.0566], ["Si", 0.0006, 0.8338, 0.0563], ["Si", 0.0007, 0.3344, 0.0558], ["C", 0.1667, 0.5, 0.0704], ["C", 0.3333, 0.8333, 0.0704], ["C", 0.1667, 1.0, 0.0704], ["C", 0.3333, 0.3333, 0.0704], ["C", 0.5, 0.6667, 0.0704], ["C", 0.5, 0.1667, 0.0704], ["C", 0.6667, 0.5, 0.0704], ["C", 0.8333, 0.8333, 0.0704], ["C", 0.6667, 1.0, 0.0704], ["C", 0.8333, 0.3333, 0.0704], ["C", 0.0, 0.6667, 0.0704], ["C", 0.0, 0.1667, 0.0704], ["Si", 0.1667, 0.5, 0.1128], ["Si", 0.3333, 0.8333, 0.1128], ["Si", 0.1667, 1.0, 0.1128], ["Si", 0.3333, 0.3333, 0.1128], ["Si", 0.5, 0.6667, 0.1128], ["Si", 0.5, 0.1667, 0.1128], ["Si", 0.6667, 0.5, 0.1128], ["Si", 0.8333, 0.8333, 0.1128], ["Si", 0.6667, 1.0, 0.1128], ["Si", 0.8333, 0.3333, 0.1128], ["Si", 0.0, 0.6667, 0.1128], ["Si", 0.0, 0.1667, 0.1128], ["C", 0.1667, 0.6667, 0.1269], ["C", 0.3333, 0.0, 0.1269], ["C", 0.1667, 0.1667, 0.1269], ["C", 0.3333, 0.5, 0.1269], ["C", 0.5, 0.8333, 0.1269], ["C", 0.5, 0.3333, 0.1269], ["C", 0.6667, 0.6667, 0.1269], ["C", 0.8333, 0.0, 0.1269], ["C", 0.6667, 0.1667, 0.1269], ["C", 0.8333, 0.5, 0.1269], ["C", 0.0, 0.8333, 0.1269], ["C", 0.0, 0.3333, 0.1269], ["Si", 0.1667, 0.6667, 0.1692], ["Si", 0.3333, 0.0, 0.1692], ["Si", 0.1667, 0.1667, 0.1692], ["Si", 0.3333, 0.5, 0.1692], ["Si", 0.5, 0.8333, 0.1692], ["Si", 0.5, 0.3333, 0.1692], ["Si", 0.6667, 0.6667, 0.1692], ["Si", 0.8333, 0.0, 0.1692], ["Si", 0.6667, 0.1667, 0.1692], ["Si", 0.8333, 0.5, 0.1692], ["Si", 0.0, 0.8333, 0.1692], ["Si", 0.0, 0.3333, 0.1692], ["C", 1.0, 0.5, 0.1831], ["C", 0.1667, 0.8333, 0.1831], ["C", 0.0, 0.0, 0.1831], ["C", 0.1667, 0.3333, 0.1831], ["C", 0.3333, 0.6667, 0.1831], ["C", 0.3333, 0.1667, 0.1831], ["C", 0.5, 0.5, 0.1831], ["C", 0.6667, 0.8333, 0.1831], ["C", 0.5, 1.0, 0.1831], ["C", 0.6667, 0.3333, 0.1831], ["C", 0.8333, 0.6667, 0.1831], ["C", 0.8333, 0.1667, 0.1831], ["Si", 1.0, 0.5, 0.2256], ["Si", 0.1667, 0.8333, 0.2256], ["Si", 0.0, 0.0, 0.2256], ["Si", 0.1667, 0.3333, 0.2256], ["Si", 0.3333, 0.6667, 0.2256], ["Si", 0.3333, 0.1667, 0.2256], ["Si", 0.5, 0.5, 0.2256], ["Si", 0.6667, 0.8333, 0.2256], ["Si", 0.5, 1.0, 0.2256], ["Si", 0.6667, 0.3333, 0.2256], ["Si", 0.8333, 0.6667, 0.2256], ["Si", 0.8333, 0.1667, 0.2256], ["C", 0.1667, 0.6667, 0.2397], ["C", 0.3333, 0.0, 0.2397], ["C", 0.1667, 0.1667, 0.2397], ["C", 0.3333, 0.5, 0.2397], ["C", 0.5, 0.8333, 0.2397], ["C", 0.5, 0.3333, 0.2397], ["C", 0.6667, 0.6667, 0.2397], ["C", 0.8333, 0.0, 0.2397], ["C", 0.6667, 0.1667, 0.2397], ["C", 0.8333, 0.5, 0.2397], ["C", 0.0, 0.8333, 0.2397], ["C", 0.0, 0.3333, 0.2397], ["H", 0.1667, 0.6667, 0.2636], ["H", 0.3333, 0.0, 0.2636], ["H", 0.1667, 0.1667, 0.2636], ["H", 0.3333, 0.5, 0.2636], ["H", 0.5, 0.8333, 0.2636], ["H", 0.5, 0.3333, 0.2636], ["H", 0.6667, 0.6667, 0.2636], ["H", 0.8333, 0.0, 0.2636], ["H", 0.6667, 0.1667, 0.2636], ["H", 0.8333, 0.5, 0.2636], ["H", 0.0, 0.8333, 0.2636], ["H", 0.0, 0.3333, 0.2636], ["O", 0.4131, 0.4148, 0.9064], ["O", 0.6018, 0.0221, 0.9035], ["O", 0.8699, 0.5237, 0.7028], ["Zr", 0.4977, 0.3263, 0.9389], ["O", 0.5455, 0.4964, 0.7562], ["O", 0.4034, 0.7067, 0.7492], ["O", 0.3413, 0.1742, 0.9628], ["Si", 0.998, 0.839, 0.6608], ["N", 0.2594, 0.7449, 0.7016], ["O", 0.823, 0.5498, 0.8549], ["O", 0.4396, 0.8441, 0.8476], ["O", 0.2728, 0.356, 0.7597], ["Zr", 0.8541, 0.8224, 0.7294], ["O", 0.6994, 0.2085, 0.8636], ["O", 0.157, 0.81, 0.9622], ["O", 0.843, 0.285, 0.6956], ["O", 0.858, 0.693, 0.6481], ["N", 0.5767, 0.985, 0.7237], ["O", 0.5243, 0.5459, 0.6526], ["Zr", 0.5268, 0.0931, 0.7592], ["O", 0.006, 0.9999, 0.9637], ["Zr", 0.4689, 0.0217, 0.8651], ["Si", 0.9523, 0.246, 0.9394], ["O", 0.3309, 0.9098, 0.7547], ["O", 0.0704, 0.9056, 0.7528], ["Zr", 0.8077, 0.7187, 0.8374], ["Si", 0.409, 0.3455, 0.7453], ["O", 0.7407, 0.9048, 0.7623], ["O", 0.1489, 0.7828, 0.7984], ["Si", 0.7008, 0.2041, 0.9011], ["Si", 0.4283, 0.7932, 0.7185], ["O", 0.8253, 0.0697, 0.8108], ["Zr", 0.7145, 0.3704, 0.8348], ["O", 0.6821, 0.5641, 0.9144], ["Si", 0.6062, 0.6933, 0.6734], ["O", 0.9652, 0.6731, 0.9189], ["Zr", 0.0258, 0.2366, 0.6841], ["O", 0.2583, 0.5135, 0.8737], ["Si", 0.8305, 0.6883, 0.93], ["O", 0.2666, 0.9436, 0.8749], ["O", 0.7074, 0.3706, 0.7582], ["O", 0.0764, 0.5493, 0.7582], ["Si", 0.8924, 0.2262, 0.7941], ["O", 0.3634, 0.6795, 0.9616], ["Zr", 0.8944, 0.4147, 0.7371], ["O", 0.3029, 0.5578, 0.8054], ["Si", 0.6861, 0.9233, 0.7976], ["O", 0.5878, 0.5996, 0.8615], ["O", 0.7146, 0.3575, 0.6518], ["Zr", 0.2049, 0.8934, 0.7185], ["O", 0.4232, 0.2089, 0.7577], ["O", 0.8305, 0.1646, 0.9651], ["O", 0.0011, 0.9843, 0.648], ["Si", 0.7557, 0.035, 0.7379], ["O", 0.4155, 0.3451, 0.7086], ["O", 0.1233, 0.0177, 0.9102], ["O", 0.5135, 0.7541, 0.6929], ["Zr", 0.675, 0.0002, 0.6766], ["Si", 0.3165, 0.2019, 0.6881], ["Si", 0.0898, 0.8917, 0.7897], ["O", 0.8219, 0.6707, 0.9653], ["O", 0.9993, 0.5249, 0.9635], ["Si", 0.0816, 0.6645, 0.941], ["O", 0.3456, 0.2047, 0.6523], ["O", 0.8594, 0.2953, 0.9161], ["O", 0.1469, 0.8445, 0.6493], ["O", 0.3037, 0.6411, 0.6506], ["Si", 0.1802, 0.5922, 0.6772], ["N", 0.1274, 0.3494, 0.9541], ["Zr", 0.2801, 0.5221, 0.9204], ["O", 0.0075, 0.843, 0.6969], ["Si", 0.1339, 0.9792, 0.8757], ["O", 0.8466, 0.84, 0.9189], ["O", 0.0669, 0.3018, 0.7966], ["O", 0.6949, 0.5179, 0.8053], ["O", 0.6612, 0.3441, 0.9641], ["O", 0.5641, 0.9726, 0.7906], ["Si", 0.8548, 0.423, 0.6744], ["O", 0.3257, 0.33, 0.816], ["O", 0.5262, 0.011, 0.6508], ["O", 0.8419, 0.3328, 0.8091], ["Si", 0.3018, 0.1734, 0.8269], ["O", 0.6467, 0.7858, 0.8186], ["Si", 0.9836, 0.9968, 0.9283], ["O", 0.3447, 0.0735, 0.7003], ["O", 0.1511, 0.3176, 0.6485], ["O", 0.4633, 0.1854, 0.8338], ["O", 0.6743, 0.8464, 0.9646], ["O", 0.4963, 0.9888, 0.9632], ["Zr", 0.4216, 0.6495, 0.8508], ["O", 0.7107, 0.6935, 0.6997], ["O", 0.211, 0.0525, 0.8016], ["N", 0.8474, 0.0205, 0.7087], ["Zr", 0.2516, 0.6933, 0.7781], ["O", 0.9294, 0.8324, 0.8031], ["N", 0.0157, 0.518, 0.6544], ["Zr", 0.5373, 0.8568, 0.9379], ["O", 0.1537, 0.1611, 0.6967], ["O", 0.1327, 0.4498, 0.6987], ["Si", 0.6932, 0.5117, 0.7689], ["O", 0.574, 0.244, 0.9062], ["O", 0.8483, 0.1541, 0.6495], ["Si", 0.5509, 0.5739, 0.8977], ["O", 0.9778, 0.8595, 0.8624], ["N", 0.4936, 0.6935, 0.9049], ["O", 0.4913, 0.489, 0.9633], ["N", 0.8219, 0.1947, 0.7573], ["O", 0.8237, 0.653, 0.754], ["N", 0.6831, 0.841, 0.6506], ["Si", 0.2414, 0.386, 0.7941], ["O", 0.2029, 0.1303, 0.8565], ["O", 0.1864, 0.643, 0.9185], ["O", 0.9488, 0.1205, 0.9177]]}, "structure_after_r2scan": {"lattice_angstrom": [[9.228, 5.328, 0.0], [-9.228, 5.328, 0.0], [0.0, 0.0, 44.652]], "sites_fractional": [["Si", 0.0053, 0.5044, 0.6152], ["Si", 0.1682, 0.8366, 0.6126], ["Si", 0.0015, 0.9998, 0.6113], ["Si", 0.1659, 0.3307, 0.6131], ["Si", 0.3295, 0.6621, 0.6144], ["Si", 0.3372, 0.1736, 0.6159], ["Si", 0.5052, 0.5075, 0.6154], ["Si", 0.6706, 0.8339, 0.613], ["Si", 0.5039, 0.0009, 0.6147], ["Si", 0.6766, 0.3375, 0.6152], ["Si", 0.8366, 0.669, 0.6113], ["Si", 0.838, 0.1652, 0.6128], ["C", 0.1687, 0.6695, 0.5999], ["C", 0.3374, 0.0049, 0.6016], ["C", 0.1701, 0.1668, 0.5994], ["C", 0.3352, 0.4989, 0.6004], ["C", 0.499, 0.8311, 0.6005], ["C", 0.5067, 0.3384, 0.6025], ["C", 0.6691, 0.6674, 0.599], ["C", 0.8357, 0.0003, 0.5983], ["C", 0.6703, 0.1683, 0.6004], ["C", 0.8381, 0.5021, 0.5999], ["C", 0.0028, 0.8347, 0.5975], ["C", 0.0015, 0.3359, 0.5998], ["Si", 0.1667, 0.6668, 0.5575], ["Si", 0.3341, 0.0012, 0.558], ["Si", 0.1675, 0.1666, 0.5573], ["Si", 0.334, 0.4998, 0.5578], ["Si", 0.4992, 0.8325, 0.5579], ["Si", 0.5014, 0.3345, 0.5585], ["Si", 0.6665, 0.6664, 0.5571], ["Si", 0.8335, 0.9999, 0.5567], ["Si", 0.6673, 0.1671, 0.5578], ["Si", 0.8343, 0.4999, 0.5574], ["Si", 0.0004, 0.8335, 0.5563], ["Si", 0.9999, 0.334, 0.5575], ["C", 0.1667, 0.5, 0.5434], ["C", 0.3333, 0.8333, 0.5434], ["C", 0.1667, 1.0, 0.5434], ["C", 0.3333, 0.3333, 0.5434], ["C", 0.5, 0.6667, 0.5434], ["C", 0.5, 0.1667, 0.5434], ["C", 0.6667, 0.5, 0.5434], ["C", 0.8333, 0.8333, 0.5434], ["C", 0.6667, 1.0, 0.5434], ["C", 0.8333, 0.3333, 0.5434], ["C", 0.0, 0.6667, 0.5434], ["C", 0.0, 0.1667, 0.5434], ["Si", 0.1667, 0.5, 0.501], ["Si", 0.3333, 0.8333, 0.501], ["Si", 0.1667, 1.0, 0.501], ["Si", 0.3333, 0.3333, 0.501], ["Si", 0.5, 0.6667, 0.501], ["Si", 0.5, 0.1667, 0.501], ["Si", 0.6667, 0.5, 0.501], ["Si", 0.8333, 0.8333, 0.501], ["Si", 0.6667, 1.0, 0.501], ["Si", 0.8333, 0.3333, 0.501], ["Si", 0.0, 0.6667, 0.501], ["Si", 0.0, 0.1667, 0.501], ["C", 0.1667, 0.6667, 0.4868], ["C", 0.3333, 0.0, 0.4868], ["C", 0.1667, 0.1667, 0.4868], ["C", 0.3333, 0.5, 0.4868], ["C", 0.5, 0.8333, 0.4868], ["C", 0.5, 0.3333, 0.4868], ["C", 0.6667, 0.6667, 0.4868], ["C", 0.8333, 0.0, 0.4868], ["C", 0.6667, 0.1667, 0.4868], ["C", 0.8333, 0.5, 0.4868], ["C", 0.0, 0.8333, 0.4868], ["C", 0.0, 0.3333, 0.4868], ["Si", 0.1667, 0.6667, 0.4446], ["Si", 0.3333, 0.0, 0.4446], ["Si", 0.1667, 0.1667, 0.4446], ["Si", 0.3333, 0.5, 0.4446], ["Si", 0.5, 0.8333, 0.4446], ["Si", 0.5, 0.3333, 0.4446], ["Si", 0.6667, 0.6667, 0.4446], ["Si", 0.8333, 0.0, 0.4446], ["Si", 0.6667, 0.1667, 0.4446], ["Si", 0.8333, 0.5, 0.4446], ["Si", 0.0, 0.8333, 0.4446], ["Si", 0.0, 0.3333, 0.4446], ["C", 1.0, 0.5, 0.4306], ["C", 0.1667, 0.8333, 0.4306], ["C", 0.0, 0.0, 0.4306], ["C", 0.1667, 0.3333, 0.4306], ["C", 0.3333, 0.6667, 0.4306], ["C", 0.3333, 0.1667, 0.4306], ["C", 0.5, 0.5, 0.4306], ["C", 0.6667, 0.8333, 0.4306], ["C", 0.5, 1.0, 0.4306], ["C", 0.6667, 0.3333, 0.4306], ["C", 0.8333, 0.6667, 0.4306], ["C", 0.8333, 0.1667, 0.4306], ["Si", 1.0, 0.5, 0.3882], ["Si", 0.1667, 0.8333, 0.3882], ["Si", 0.0, 0.0, 0.3882], ["Si", 0.1667, 0.3333, 0.3882], ["Si", 0.3333, 0.6667, 0.3882], ["Si", 0.3333, 0.1667, 0.3882], ["Si", 0.5, 0.5, 0.3882], ["Si", 0.6667, 0.8333, 0.3882], ["Si", 0.5, 1.0, 0.3882], ["Si", 0.6667, 0.3333, 0.3882], ["Si", 0.8333, 0.6667, 0.3882], ["Si", 0.8333, 0.1667, 0.3882], ["C", 0.1667, 0.6667, 0.374], ["C", 0.3333, 0.0, 0.374], ["C", 0.1667, 0.1667, 0.374], ["C", 0.3333, 0.5, 0.374], ["C", 0.5, 0.8333, 0.374], ["C", 0.5, 0.3333, 0.374], ["C", 0.6667, 0.6667, 0.374], ["C", 0.8333, 0.0, 0.374], ["C", 0.6667, 0.1667, 0.374], ["C", 0.8333, 0.5, 0.374], ["C", 0.0, 0.8333, 0.374], ["C", 0.0, 0.3333, 0.374], ["H", 0.1667, 0.6667, 0.3501], ["H", 0.3333, 0.0, 0.3501], ["H", 0.1667, 0.1667, 0.3501], ["H", 0.3333, 0.5, 0.3501], ["H", 0.5, 0.8333, 0.3501], ["H", 0.5, 0.3333, 0.3501], ["H", 0.6667, 0.6667, 0.3501], ["H", 0.8333, 0.0, 0.3501], ["H", 0.6667, 0.1667, 0.3501], ["H", 0.8333, 0.5, 0.3501], ["H", 0.0, 0.8333, 0.3501], ["H", 0.0, 0.3333, 0.3501], ["Si", 0.9968, 0.503, 0.0004], ["Si", 0.1642, 0.8286, 0.9993], ["Si", 0.9993, 0.9988, 0.0003], ["Si", 0.1558, 0.335, 0.9948], ["Si", 0.3366, 0.6664, 0.9994], ["Si", 0.3304, 0.1656, 0.9997], ["Si", 0.4949, 0.496, 0.9998], ["Si", 0.6666, 0.8337, 0.0015], ["Si", 0.4968, 0.9979, 0.9997], ["Si", 0.6642, 0.3336, 0.0007], ["Si", 0.8282, 0.6654, 0.0017], ["Si", 0.8291, 0.1649, 0.0017], ["C", 0.1682, 0.6657, 0.0138], ["C", 0.3291, 0.9975, 0.0131], ["C", 0.1637, 0.17, 0.012], ["C", 0.3267, 0.4958, 0.0123], ["C", 0.499, 0.8329, 0.0146], ["C", 0.4968, 0.3314, 0.0148], ["C", 0.6617, 0.6646, 0.0145], ["C", 0.8336, 0.9997, 0.0146], ["C", 0.6629, 0.1651, 0.0141], ["C", 0.8309, 0.5003, 0.0147], ["C", 0.999, 0.832, 0.0139], ["C", 0.9959, 0.3346, 0.0133], ["Si", 0.1675, 0.6666, 0.0561], ["Si", 0.3324, 0.9993, 0.0559], ["Si", 0.1664, 0.1685, 0.0554], ["Si", 0.331, 0.4982, 0.0554], ["Si", 0.4994, 0.833, 0.0565], ["Si", 0.4993, 0.333, 0.0564], ["Si", 0.6653, 0.6659, 0.0565], ["Si", 0.8335, 0.9998, 0.0567], ["Si", 0.6656, 0.1662, 0.0563], ["Si", 0.8328, 0.4998, 0.0566], ["Si", 0.0003, 0.8332, 0.0563], ["Si", 0.0002, 0.3339, 0.0559], ["C", 0.1667, 0.5, 0.0704], ["C", 0.3333, 0.8333, 0.0704], ["C", 0.1667, 1.0, 0.0704], ["C", 0.3333, 0.3333, 0.0704], ["C", 0.5, 0.6667, 0.0704], ["C", 0.5, 0.1667, 0.0704], ["C", 0.6667, 0.5, 0.0704], ["C", 0.8333, 0.8333, 0.0704], ["C", 0.6667, 1.0, 0.0704], ["C", 0.8333, 0.3333, 0.0704], ["C", 0.0, 0.6667, 0.0704], ["C", 0.0, 0.1667, 0.0704], ["Si", 0.1667, 0.5, 0.1128], ["Si", 0.3333, 0.8333, 0.1128], ["Si", 0.1667, 1.0, 0.1128], ["Si", 0.3333, 0.3333, 0.1128], ["Si", 0.5, 0.6667, 0.1128], ["Si", 0.5, 0.1667, 0.1128], ["Si", 0.6667, 0.5, 0.1128], ["Si", 0.8333, 0.8333, 0.1128], ["Si", 0.6667, 1.0, 0.1128], ["Si", 0.8333, 0.3333, 0.1128], ["Si", 0.0, 0.6667, 0.1128], ["Si", 0.0, 0.1667, 0.1128], ["C", 0.1667, 0.6667, 0.1269], ["C", 0.3333, 0.0, 0.1269], ["C", 0.1667, 0.1667, 0.1269], ["C", 0.3333, 0.5, 0.1269], ["C", 0.5, 0.8333, 0.1269], ["C", 0.5, 0.3333, 0.1269], ["C", 0.6667, 0.6667, 0.1269], ["C", 0.8333, 0.0, 0.1269], ["C", 0.6667, 0.1667, 0.1269], ["C", 0.8333, 0.5, 0.1269], ["C", 0.0, 0.8333, 0.1269], ["C", 0.0, 0.3333, 0.1269], ["Si", 0.1667, 0.6667, 0.1692], ["Si", 0.3333, 0.0, 0.1692], ["Si", 0.1667, 0.1667, 0.1692], ["Si", 0.3333, 0.5, 0.1692], ["Si", 0.5, 0.8333, 0.1692], ["Si", 0.5, 0.3333, 0.1692], ["Si", 0.6667, 0.6667, 0.1692], ["Si", 0.8333, 0.0, 0.1692], ["Si", 0.6667, 0.1667, 0.1692], ["Si", 0.8333, 0.5, 0.1692], ["Si", 0.0, 0.8333, 0.1692], ["Si", 0.0, 0.3333, 0.1692], ["C", 1.0, 0.5, 0.1831], ["C", 0.1667, 0.8333, 0.1831], ["C", 0.0, 0.0, 0.1831], ["C", 0.1667, 0.3333, 0.1831], ["C", 0.3333, 0.6667, 0.1831], ["C", 0.3333, 0.1667, 0.1831], ["C", 0.5, 0.5, 0.1831], ["C", 0.6667, 0.8333, 0.1831], ["C", 0.5, 1.0, 0.1831], ["C", 0.6667, 0.3333, 0.1831], ["C", 0.8333, 0.6667, 0.1831], ["C", 0.8333, 0.1667, 0.1831], ["Si", 1.0, 0.5, 0.2256], ["Si", 0.1667, 0.8333, 0.2256], ["Si", 0.0, 0.0, 0.2256], ["Si", 0.1667, 0.3333, 0.2256], ["Si", 0.3333, 0.6667, 0.2256], ["Si", 0.3333, 0.1667, 0.2256], ["Si", 0.5, 0.5, 0.2256], ["Si", 0.6667, 0.8333, 0.2256], ["Si", 0.5, 1.0, 0.2256], ["Si", 0.6667, 0.3333, 0.2256], ["Si", 0.8333, 0.6667, 0.2256], ["Si", 0.8333, 0.1667, 0.2256], ["C", 0.1667, 0.6667, 0.2397], ["C", 0.3333, 0.0, 0.2397], ["C", 0.1667, 0.1667, 0.2397], ["C", 0.3333, 0.5, 0.2397], ["C", 0.5, 0.8333, 0.2397], ["C", 0.5, 0.3333, 0.2397], ["C", 0.6667, 0.6667, 0.2397], ["C", 0.8333, 0.0, 0.2397], ["C", 0.6667, 0.1667, 0.2397], ["C", 0.8333, 0.5, 0.2397], ["C", 0.0, 0.8333, 0.2397], ["C", 0.0, 0.3333, 0.2397], ["H", 0.1667, 0.6667, 0.2636], ["H", 0.3333, 0.0, 0.2636], ["H", 0.1667, 0.1667, 0.2636], ["H", 0.3333, 0.5, 0.2636], ["H", 0.5, 0.8333, 0.2636], ["H", 0.5, 0.3333, 0.2636], ["H", 0.6667, 0.6667, 0.2636], ["H", 0.8333, 0.0, 0.2636], ["H", 0.6667, 0.1667, 0.2636], ["H", 0.8333, 0.5, 0.2636], ["H", 0.0, 0.8333, 0.2636], ["H", 0.0, 0.3333, 0.2636], ["O", 0.4101, 0.4061, 0.907], ["O", 0.5933, 0.0123, 0.9034], ["O", 0.8642, 0.5113, 0.7035], ["Zr", 0.496, 0.3199, 0.9396], ["O", 0.5329, 0.4795, 0.7575], ["O", 0.3963, 0.6921, 0.7492], ["O", 0.3385, 0.1691, 0.9631], ["Si", 0.9945, 0.8336, 0.6607], ["N", 0.2531, 0.7317, 0.702], ["O", 0.8147, 0.5323, 0.8548], ["O", 0.4299, 0.8267, 0.8479], ["O", 0.2605, 0.3359, 0.7598], ["Zr", 0.8474, 0.8096, 0.7291], ["O", 0.692, 0.1951, 0.8636], ["O", 0.1565, 0.8058, 0.9624], ["O", 0.8363, 0.2734, 0.6954], ["O", 0.8544, 0.6883, 0.6481], ["N", 0.5688, 0.97, 0.7237], ["O", 0.5191, 0.5382, 0.6524], ["Zr", 0.5179, 0.0767, 0.7596], ["O", 0.0044, 0.9961, 0.9639], ["Zr", 0.4609, 0.0053, 0.865], ["Si", 0.9496, 0.2397, 0.9394], ["O", 0.3237, 0.8955, 0.7541], ["O", 0.0624, 0.8893, 0.7526], ["Zr", 0.7993, 0.7012, 0.8375], ["Si", 0.399, 0.3287, 0.7457], ["O", 0.7301, 0.8889, 0.762], ["O", 0.139, 0.7631, 0.7977], ["Si", 0.6947, 0.1947, 0.901], ["Si", 0.4216, 0.7797, 0.7186], ["O", 0.8139, 0.0506, 0.8107], ["Zr", 0.7049, 0.3538, 0.8347], ["O", 0.6799, 0.5571, 0.915], ["Si", 0.6012, 0.6841, 0.6732], ["O", 0.9646, 0.6691, 0.9192], ["Zr", 0.0213, 0.2259, 0.6838], ["O", 0.2498, 0.4999, 0.8745], ["Si", 0.8286, 0.6823, 0.9303], ["O", 0.2589, 0.9269, 0.8753], ["O", 0.6991, 0.358, 0.7584], ["O", 0.0664, 0.5253, 0.7589], ["Si", 0.8815, 0.2071, 0.7942], ["O", 0.3608, 0.6727, 0.9622], ["Zr", 0.8848, 0.3985, 0.7375], ["O", 0.2896, 0.5369, 0.8052], ["Si", 0.6749, 0.9047, 0.7974], ["O", 0.5819, 0.5848, 0.8619], ["O", 0.7107, 0.3514, 0.652], ["Zr", 0.199, 0.8821, 0.7182], ["O", 0.4131, 0.1923, 0.7581], ["O", 0.8297, 0.1602, 0.9652], ["O", 0.9979, 0.9794, 0.6483], ["Si", 0.7468, 0.0202, 0.7379], ["O", 0.4096, 0.3321, 0.7091], ["O", 0.1169, 0.0046, 0.9102], ["O", 0.5062, 0.7404, 0.693], ["Zr", 0.6684, 0.9909, 0.6763], ["Si", 0.3115, 0.1905, 0.6881], ["Si", 0.0812, 0.8738, 0.7894], ["O", 0.8202, 0.6655, 0.9655], ["O", 0.9976, 0.5214, 0.9638], ["Si", 0.0811, 0.6605, 0.9413], ["O", 0.3418, 0.1973, 0.6523], ["O", 0.8544, 0.2851, 0.9158], ["O", 0.1433, 0.8386, 0.6495], ["O", 0.2986, 0.6337, 0.6506], ["Si", 0.1747, 0.5818, 0.6771], ["N", 0.1248, 0.3451, 0.9543], ["Zr", 0.2747, 0.512, 0.9211], ["O", 0.0019, 0.8333, 0.6968], ["Si", 0.1252, 0.9614, 0.8759], ["O", 0.8415, 0.8332, 0.9196], ["O", 0.0556, 0.2792, 0.7969], ["O", 0.6877, 0.5037, 0.8055], ["O", 0.6597, 0.3393, 0.9645], ["O", 0.5529, 0.9551, 0.791], ["Si", 0.85, 0.4135, 0.6746], ["O", 0.3148, 0.3109, 0.8161], ["O", 0.5221, 0.005, 0.651], ["O", 0.8317, 0.3141, 0.8091], ["Si", 0.2921, 0.1547, 0.8268], ["O", 0.6365, 0.7676, 0.8183], ["Si", 0.9801, 0.9894, 0.9285], ["O", 0.3405, 0.0623, 0.7001], ["O", 0.1473, 0.3105, 0.6488], ["O", 0.4535, 0.1681, 0.8338], ["O", 0.67, 0.841, 0.9647], ["O", 0.496, 0.9841, 0.9633], ["Zr", 0.414, 0.6337, 0.8519], ["O", 0.7034, 0.6806, 0.6995], ["O", 0.203, 0.0331, 0.8016], ["N", 0.8407, 0.0083, 0.7089], ["Zr", 0.2425, 0.6728, 0.7781], ["O", 0.9224, 0.8161, 0.8034], ["N", 0.0107, 0.5101, 0.6547], ["Zr", 0.5308, 0.8476, 0.9386], ["O", 0.1486, 0.1493, 0.697], ["O", 0.1276, 0.4387, 0.6984], ["Si", 0.6834, 0.4982, 0.7691], ["O", 0.5723, 0.2397, 0.9064], ["O", 0.8424, 0.1457, 0.6496], ["Si", 0.5478, 0.5642, 0.8982], ["O", 0.9684, 0.8404, 0.8631], ["N", 0.4897, 0.6839, 0.9047], ["O", 0.4875, 0.4832, 0.9635], ["N", 0.8107, 0.1781, 0.7576], ["O", 0.8123, 0.641, 0.7543], ["N", 0.6778, 0.8334, 0.651], ["Si", 0.2298, 0.3663, 0.7942], ["O", 0.1925, 0.1109, 0.8563], ["O", 0.1865, 0.6378, 0.9191], ["O", 0.9485, 0.115, 0.9179]]}, "definitions": "The barrier for holes is the channel's valence edge less the insulator's, and that for electrons is the insulator's conduction edge less the channel's. By our own rule, the glass's valence edge passes over one filled level for every 20 anions, which in oxides usually puts it 0.2 to 0.7 eV under the highest, and with nitrogen can put it further. Its conduction edge passes over up to as many empty levels that are spread over fewer than ten atoms.", "run_times": ["r²SCAN and HSE06 on the channel's crystal (8 atoms): 8 s on 16 vCPUs (Intel Xeon).", "melt, quench and vibrations of the glass with PET-MAD, 6 runs (110 atoms): 1,999 to 2,077 s each on 4 vCPUs (AMD EPYC).", "r²SCAN relaxation of the glass in the DFT code, 6 runs (110 atoms): 209 to 580 s each on 16 vCPUs (Intel Xeon).", "levels of the glass in the DFT code, once with HSE06 and twice with dielectric-dependent PBE0, 6 runs (110 atoms): 206 to 447 s each on 16 vCPUs (AMD EPYC, Intel Xeon).", "melt and quench of the insulator on the channel with PET-MAD, 10 runs (281 atoms): 1,031 to 1,779 s each on 16 vCPUs (AMD EPYC).", "r²SCAN relaxation of the stack in the DFT code, 10 runs (377 atoms): 197 to 498 s each on 16 vCPUs (AMD EPYC, Intel Xeon)."]}